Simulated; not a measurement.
{"reaction": "[WO(OH)₃(H₂O)₂] + C₂H₅NO₂ ⇌ [WO(C₂H₄NO₂)(OH)₂(H₂O)] + 2 H₂O", "what": "Exchange of hydroxide, oxide or water for C₂H₅NO₂, to give W(V) with 1 × glycinate, at a net charge of 0", "ligand": {"name": "glycinate", "as_a_neutral_molecule": "C₂H₅NO₂", "SMILES_without_its_movable_protons,_and_with_its_donors_numbered": "[NH2:1]CC([O-:2])=[O:3]"}, "about": "An equilibrium in water at 25 °C and infinite dilution, of the sort that decides what wet etches, cleans and polishes dissolve and keep in solution. A complex here has one central atom, and is given in its lowest form found, with whatever number of bound waters that has. Ions and ligands are crossed to fill series, so many of these species would really precipitate, polymerise or react further, or form too slowly to be seen, and none of that is considered.", "series": ["Exchange of hydroxide, oxide or water for C₂H₅NO₂, to give M(V) with 1 × glycinate, at a net charge of 0", "Exchange of hydroxide, oxide or water for L, with a charge of 0, to give W(V) with 1 × L, at a net charge of 0", "Exchange of hydroxide, oxide or water for C₂H₅NO₂, to give W(V) with n × glycinate, at a net charge of 0", "Exchange of hydroxide, oxide or water for C₂H₅NO₂, to give W(V) with 1 × glycinate, at a net charge of q"], "method": {"solvent": "There are two models of the water, both inside a continuum. The fuller one gives each solute 12 explicit outer waters, beyond any that are bound to its centre. The other has no outer waters. The continuum has no hydrogen bonds, and hydrates small or highly charged ions too weakly, so without outer waters a reaction that neutralises charge is often too favourable by many powers of ten.", "structures": "The learned potential OrbMol-v2, with a cheap continuum and corrections from DFT, searched the number of bound waters, the donors, the protons' places, the shape and the conformation. The lowest forms were then relaxed in B3LYP-D4 by PySCF, in C-PCM water with SMD's radii, with def2-SVP on H to F, def2-TZVP on heavier atoms (less the main groups' f functions), and diffuse functions on N, chalcogens and halogens. They were ranked by their free energy in ωB97M-V, the main method, less 8 kJ/mol for each bound water, which is our estimate of its gain from outer waters. The lowest was given outer waters, as were any close second and any likely form with one or two more bound waters, which may last only among outer ones. The lowest of those was then taken, by that method and the potential's vibrations, or by DFT's own where those were in doubt. It's used in every method. The model with no outer waters uses the form from which that cluster was begun, which needn't be its own lowest. Except under its clusters, a species is described below as it is with no outer waters.", "outer_waters": "The learned potential searched about 250 arrangements of the outer waters on that form, and B3LYP-D4 relaxed the whole of the likeliest cluster in which the solute keeps its protons and ligands. Its vibrations are from one-sided differences of DFT's forces, less the potential's estimate of their anharmonic error. A solute X has the chemical potential of X(H₂O)₁₂, less that of (H₂O)₁₂ at a twelfth of the liquid's concentration. One minimum so stands for the liquid's many arrangements. Bound waters may come off as it relaxes, which leaves more than 12 outer ones, and those further ones are subtracted at water's own chemical potential. The solute's conformation isn't searched again among the waters, so it may keep an inner hydrogen bond that they would really open. A free ligand, or an ion with only water's ligands, usually has the mean of two or three independent searches. Any CCSD(T) value with outer waters is ωB97M-V's, plus what CCSD(T) changes in the reaction without them, in which each proton is for this counted as H₃O⁺ less H₂O. There is none if a species has another form among the waters.", "free_energies": "All methods share the terms for nuclear motion: a rigid rotor with B3LYP-D4's unscaled harmonic vibrations, from differences of its forces, with Grimme's free-rotor entropy for modes under about 100 cm⁻¹. Small imaginary wavenumbers, which waters' nearly free turns often give, count as real. The terms include the spin's multiplicity and the symmetry number, which for a complex and its clusters is that of its donors on the nearest ideal polyhedron, halved if it's chiral and its ligand isn't. A linear complex has the whole molecule's, if that is larger. Other forms, conformers and orbital degeneracy aren't counted. Solutes are at 1 mol/L, and water is the pure liquid.", "stand_ins": "So it searched again, with a closed-shell element standing in for the centre, for the outer waters of [WO(OH)₃(H₂O)₂], and for the outer waters of [WO(C₂H₄NO₂)(OH)₂(H₂O)]. DFT relaxed both results with the real element, and the second was taken if it was clearly lower or a new form.", "energies": "Final energies are single points by PySCF, in the def2-TZVPD basis with density fitting, in SMD's continuum of water at 25 °C, with SMD18's radii for Br and I and at least 2 Å for each metal. Elements past Kr have def2's scalar-relativistic core potentials, and there is no other relativity, no spin–orbit coupling and no counterpoise correction. The second continuum is C-PCM, with 1.2 times the van der Waals radii (1.32 Å for H, and at least 2.4 Å for metals) and no surface tensions. The values in a vacuum are on the same structures. There most ions with two or more negative charges don't bind their last electrons, which only the basis holds in. Open shells are unrestricted. Several fillings of the centre's open shell were tried where its levels lie close.", "water": "With outer waters, a water molecule's chemical potential is the step from (H₂O)₁₂ to (H₂O)₁₃, by the means of about 16 searches of each. Without them, it's that of one molecule in the continuum, at 55.34 mol/L.", "properties": "Charges, spins and Wiberg's bond orders are of ωB97M-V's orbitals in SMD, in intrinsic atomic orbitals that are built on the free atoms' Hartree–Fock orbitals. The frontier levels are that calculation's too, where the lowest empty one is often a diffuse state, and the dipole is about the centre of mass.", "tests": "Of 464 species that were searched again with twice the starts, 13 came out over 14 kJ/mol lower with outer waters, which is 2.5 powers of ten in a constant, and 13 as much higher. The largest fall was 25 kJ/mol. Of 925 searches of outer waters on ions that had several, 1 ended over 25 kJ/mol above their middle one, or the lower of two. Such a stray is left out, but wouldn't be noticed in a complex with a ligand, which nearly always has only one. In 189 reactions with no outer waters, ωB97M-V/def2-QZVPPD was 2.9 kJ/mol from the main method on average (4.2% of their free energies' mean size). In 189 reactions with no outer waters, ωB97M-V by Psi4 was 0.9 kJ/mol from the main method on average (1.3% of their free energies' mean size).", "runs": "The runs below include those on rival forms, whose warnings needn't apply to the forms that are used."}, "results": [{"model": "with 12 outer waters", "equation": "[WO(OH)₃(H₂O)₂] + C₂H₅NO₂ ⇌ [WO(C₂H₄NO₂)(OH)₂(H₂O)] + 2 H₂O", "known_error": "We found too few measured constants of this sort to check it. As a rough guide, this is the check of our binding constants. Against 553 binding constants that were measured, or follow from measured constants, ωB97M-V's values with 12 outer waters were 2.5 powers of ten off on average (50% of their mean size), with a mean error of +1.8.", "scatter": "Independent searches of one solute's outer waters scatter by about 6 kJ/mol, which here is a standard deviation of about 1.4 in the value.", "log₁₀ K of exchange": {"ωB97M-V": 1.7, "PBE0-D3(BJ)": 2.1, "r²SCAN-D4": 0.4}, "agreement": "The 3 methods agree in sign, and span 1.7, or 100% of ωB97M-V's value. They share the structures and the model of the water, whose errors aren't in that spread."}, {"model": "with no outer waters", "equation": "[WO(OH)₃(H₂O)₂] + C₂H₅NO₂ ⇌ [WO(C₂H₄NO₂)(OH)₂(H₂O)] + 2 H₂O", "known_error": "We found too few measured constants of this sort to check it. As a rough guide, this is the check of our binding constants. Against 553 binding constants that were measured, or follow from measured constants, ωB97M-V's values with no outer waters were 9.3 powers of ten off on average (185% of their mean size), with a mean error of +9.3.", "log₁₀ K of exchange": {"ωB97M-V": 5.9, "PBE0-D3(BJ)": 6.4, "r²SCAN-D4": 5.0, "LC-ωPBE-D3(BJ)": 6.8}, "agreement": "The 4 methods agree in sign, and span 1.8, or 31% of ωB97M-V's value. They share the structures and the model of the water, whose errors aren't in that spread.", "in_another_continuum": {"ωB97M-V in C-PCM": 8.1}}], "free_energy's_parts_kJ_per_mol": {"ωB97M-V energy in a vacuum": -132.2, "ωB97M-V SMD solvation": 111.3, "B3LYP-D4 nuclear motion, with spin and symmetry": -12.7, "total with no outer waters": -33.6, "ωB97M-V change to the model with outer waters": 24.0, "total with 12 outer waters": -9.6}, "species": [{"species": "[WO(OH)₃(H₂O)₂]", "spin": "doublet", "spins_tried": ["doublet"], "ωB97M-V_⟨S²⟩": 0.754, "coordination_number": 6, "shape": "distorted octahedral", "opposite_each_other": ["H₂O and O", "H₂O and OH", "OH and OH"], "bonds_to_the_centre": [{"donor": "O", "B3LYP-D4_lengths_Å": [1.729], "ωB97M-V_bond_orders": [1.73]}, {"donor": "OH", "B3LYP-D4_lengths_Å": [1.953, 1.985, 1.991], "ωB97M-V_bond_orders": [0.77, 0.68, 0.67]}, {"donor": "H₂O", "B3LYP-D4_lengths_Å": [2.185, 2.422], "ωB97M-V_bond_orders": [0.32, 0.18]}], "ωB97M-V_charges_e": {"W": 1.91, "O": -0.72, "OH, on average": -0.5, "H₂O, on average": 0.16}, "ωB97M-V_spin_on_the_centre": 0.96, "most_positive_proton": {"on": "O", "ωB97M-V_charge_e": 0.447, "B3LYP-D4_bond_length_Å": 0.973}, "ωB97M-V_levels_eV": {"highest filled": -7.814, "lowest empty": 0.632}, "ωB97M-V_dipole_D": 13.62, "ωB97M-V_SMD_solvation_energy_kJ_per_mol": -193.9, "B3LYP-D4_zero_point_energy_kJ_per_mol": 240.3, "symmetry_number": 1, "searched": {"relaxations by the learned potential": 264, "constitutions ranked by DFT": 16, "forms that DFT began to relax": 6}, "other_forms": [{"form": "[WO(OH)₃(H₂O)]", "spin": "doublet", "shape": "trigonal bipyramidal", "donors": {"OH": 3, "O": 1, "H₂O": 1}, "free_energy_above_it_with_no_outer_waters_kJ_per_mol": {"ωB97M-V": -7.4, "PBE0-D3(BJ)": -13.0, "r²SCAN-D4": -7.8, "LC-ωPBE-D3(BJ)": -9.9}}], "forms_compared_with_outer_waters": {"about": "Each is from its own search, and as DFT left it. Their free energies are by ωB97M-V and the learned potential's vibrations, and are unsure by about 10 kJ/mol. ", "forms": [{"form": "[WO(OH)₃(H₂O)₂]", "spin": "doublet", "shape": "octahedral", "donors": {"O": 1, "OH": 3, "H₂O": 2}, "free_energy_kJ_per_mol": 0}, {"form": "[WO(OH)₃(H₂O)]", "spin": "doublet", "shape": "trigonal bipyramidal", "donors": {"OH": 3, "O": 1, "H₂O": 1}, "free_energy_kJ_per_mol": 18}]}, "its_clusters_with_outer_waters": [{"hydrogen_bonds_given_to_the_outer_waters": 7, "hydrogen_bonds_taken_from_them": 5, "ωB97M-V_charge_on_them_e": 0.14, "B3LYP-D4_bonds_to_the_centre_Å": {"O": [1.739], "OH": [1.958, 1.996, 2.005], "H₂O": [2.163, 2.355]}, "ωB97M-V_chemical_potential_less_that_with_no_outer_waters_kJ_per_mol": -19.6}, {"hydrogen_bonds_given_to_the_outer_waters": 7, "hydrogen_bonds_taken_from_them": 6, "ωB97M-V_charge_on_them_e": 0.01, "B3LYP-D4_bonds_to_the_centre_Å": {"O": [1.724], "OH": [1.959, 2.006, 2.019], "H₂O": [2.142, 2.411]}, "ωB97M-V_chemical_potential_less_that_with_no_outer_waters_kJ_per_mol": -17.7}]}, {"species": "C₂H₅NO₂", "spin": "singlet", "the_ligands'_movable_protons_are_on": {"amine N": 1}, "most_positive_proton": {"on": "N", "ωB97M-V_charge_e": 0.39, "B3LYP-D4_bond_length_Å": 1.029}, "ωB97M-V_most_negative_donor's_charge_e": -0.76, "ωB97M-V_levels_eV": {"highest filled": -9.966, "lowest empty": 1.012}, "ωB97M-V_dipole_D": 15.44, "ωB97M-V_SMD_solvation_energy_kJ_per_mol": -195.6, "B3LYP-D4_zero_point_energy_kJ_per_mol": 213.5, "symmetry_number": 1, "searched": {"relaxations by the learned potential": 264, "constitutions ranked by DFT": 4, "forms that DFT began to relax": 11}, "its_clusters_with_outer_waters": [{"hydrogen_bonds_given_to_the_outer_waters": 3, "hydrogen_bonds_taken_from_them": 3, "ωB97M-V_charge_on_them_e": -0.06, "ωB97M-V_chemical_potential_less_that_with_no_outer_waters_kJ_per_mol": -8.4}, {"hydrogen_bonds_given_to_the_outer_waters": 2, "hydrogen_bonds_taken_from_them": 3, "ωB97M-V_charge_on_them_e": -0.11, "ωB97M-V_chemical_potential_less_that_with_no_outer_waters_kJ_per_mol": -5.4}, {"hydrogen_bonds_given_to_the_outer_waters": 3, "hydrogen_bonds_taken_from_them": 5, "ωB97M-V_charge_on_them_e": -0.12, "ωB97M-V_chemical_potential_less_that_with_no_outer_waters_kJ_per_mol": -6.4}]}, {"species": "[WO(C₂H₄NO₂)(OH)₂(H₂O)]", "spin": "doublet", "spins_tried": ["doublet"], "ωB97M-V_⟨S²⟩": 0.754, "coordination_number": 6, "shape": "distorted octahedral", "opposite_each_other": ["H₂O and OH", "O and amine N of C₂H₄NO₂", "OH and carboxyl O of C₂H₄NO₂"], "bonds_to_the_centre": [{"donor": "carboxyl O of C₂H₄NO₂", "B3LYP-D4_lengths_Å": [2.082], "ωB97M-V_bond_orders": [0.47]}, {"donor": "amine N of C₂H₄NO₂", "B3LYP-D4_lengths_Å": [2.377], "ωB97M-V_bond_orders": [0.26]}, {"donor": "O", "B3LYP-D4_lengths_Å": [1.733], "ωB97M-V_bond_orders": [1.74]}, {"donor": "OH", "B3LYP-D4_lengths_Å": [1.944, 1.955], "ωB97M-V_bond_orders": [0.8, 0.75]}, {"donor": "H₂O", "B3LYP-D4_lengths_Å": [2.191], "ωB97M-V_bond_orders": [0.32]}], "ωB97M-V_charges_e": {"W": 1.89, "C₂H₄NO₂": -0.48, "OH, on average": -0.46, "O": -0.71, "H₂O": 0.21}, "ωB97M-V_spin_on_the_centre": 0.95, "most_positive_proton": {"on": "O", "ωB97M-V_charge_e": 0.448, "B3LYP-D4_bond_length_Å": 0.973}, "ωB97M-V_levels_eV": {"highest filled": -7.923, "lowest empty": 0.53}, "ωB97M-V_dipole_D": 16.69, "ωB97M-V_SMD_solvation_energy_kJ_per_mol": -216.6, "B3LYP-D4_zero_point_energy_kJ_per_mol": 327.8, "symmetry_number": 0.5, "searched": {"relaxations by the learned potential": 176, "constitutions ranked by DFT": 28, "forms that DFT began to relax": 9}, "other_forms": [{"form": "[WO(C₂H₄NO₂)(OH)₂]", "spin": "doublet", "shape": "square pyramidal", "donors": {"amine N of C₂H₄NO₂": 1, "carboxyl O of C₂H₄NO₂": 1, "OH": 2, "O": 1}, "free_energy_above_it_with_no_outer_waters_kJ_per_mol": {"ωB97M-V": -3.7, "PBE0-D3(BJ)": -9.1, "r²SCAN-D4": -2.8, "LC-ωPBE-D3(BJ)": -5.2}}, {"form": "[WO(C₂H₅NO₂)(OH)₃]", "spin": "doublet", "shape": "trigonal bipyramidal", "donors": {"carboxyl O of C₂H₅NO₂": 1, "OH": 3, "O": 1}, "the_ligands'_movable_protons_are_on": {"amine N": 1}, "free_energy_above_it_with_no_outer_waters_kJ_per_mol": {"ωB97M-V": 6.1, "PBE0-D3(BJ)": 0.0, "r²SCAN-D4": -0.5, "LC-ωPBE-D3(BJ)": 5.8}}], "B3LYP-D4_harmonic_wavenumbers_cm⁻¹": "41 71 75 117 131 183 187 202 226 231 250 276 289 311 346 376 415 436 518 577 582 588 617 670 720 790 906 921 932 941 1077 1080 1162 1318 1336 1370 1420 1587 1588 1669 3078 3137 3488 3555 3715 3746 3763 3787", "B3LYP-D4_atoms_Å": "W 0.000 0.000 0.000; N -0.861 1.748 1.361; C -2.229 2.113 0.961; C -2.878 0.983 0.173; O -4.089 0.971 -0.049; O -2.064 0.068 -0.260; H -0.238 2.555 1.292; H -0.844 1.461 2.343; H -2.865 2.371 1.820; H -2.198 2.989 0.294; O 0.151 1.361 -1.380; O 1.747 0.562 0.673; O 0.227 -1.500 -0.839; O -0.347 -1.036 1.899; H 1.037 1.741 -1.498; H 2.040 0.210 1.529; H 0.238 -0.875 2.660; H -1.255 -1.090 2.244", "forms_compared_with_outer_waters": {"about": "Each is from its own search, and as DFT left it. Their free energies are by ωB97M-V and the learned potential's vibrations, and are unsure by about 10 kJ/mol. ", "forms": [{"form": "[WO(C₂H₄NO₂)(OH)₂(H₂O)]", "spin": "doublet", "shape": "octahedral", "donors": {"amine N of C₂H₄NO₂": 1, "carboxyl O of C₂H₄NO₂": 1, "OH": 2, "O": 1, "H₂O": 1}, "free_energy_kJ_per_mol": 0}, {"form": "[WO(C₂H₅NO₂)(OH)₃]", "spin": "doublet", "shape": "trigonal bipyramidal", "donors": {"carboxyl O of C₂H₅NO₂": 1, "OH": 3, "O": 1}, "the_ligands'_movable_protons_are_on": {"amine N": 1}, "free_energy_kJ_per_mol": 18}]}, "its_clusters_with_outer_waters": [{"hydrogen_bonds_given_to_the_outer_waters": 5, "hydrogen_bonds_taken_from_them": 6, "ωB97M-V_charge_on_them_e": -0.01, "B3LYP-D4_bonds_to_the_centre_Å": {"carboxyl O of C₂H₄NO₂": [2.083], "amine N of C₂H₄NO₂": [2.38], "O": [1.731], "OH": [1.949, 1.976], "H₂O": [2.15]}, "ωB97M-V_chemical_potential_less_that_with_no_outer_waters_kJ_per_mol": -19.4}], "the_first_cluster's_B3LYP-D4_atoms_Å": "W 0.000 0.000 0.000; N -0.905 1.268 1.799; C -2.215 1.851 1.475; C -2.708 1.369 0.123; O -3.859 1.631 -0.265; O -1.880 0.681 -0.583; H -0.246 2.013 2.040; H -0.975 0.671 2.625; H -2.974 1.600 2.229; H -2.151 2.949 1.428; O 0.717 1.712 -0.595; O 1.598 -0.236 1.138; O 0.205 -1.047 -1.363; O -0.957 -1.505 1.200; H 1.647 1.936 -0.364; H 1.520 -0.911 1.843; H -0.500 -1.697 2.069; H -1.960 -1.453 1.361; O -4.806 -0.970 -0.758; H -4.614 -0.008 -0.778; H -5.771 -1.033 -0.687; O -3.514 -1.453 1.608; H -3.762 -0.705 2.173; H -4.012 -1.310 0.762; O 0.634 3.964 2.455; H -0.113 4.182 3.032; H 0.330 4.157 1.529; O -0.770 -4.060 -0.095; H -1.152 -4.663 0.560; H -0.821 -3.179 0.328; O 2.524 4.894 -1.103; H 2.911 4.074 -0.721; H 3.010 5.620 -0.683; O 1.029 0.468 4.767; H 0.216 0.968 4.936; H 1.537 1.019 4.124; O 2.390 1.864 2.761; H 1.749 2.605 2.661; H 2.086 1.163 2.138; O -0.047 4.294 -0.153; H 0.792 4.669 -0.505; H 0.054 3.332 -0.354; O 3.926 -0.144 -0.315; H 3.122 -0.293 0.242; H 4.664 -0.497 0.204; O 3.377 2.527 0.072; H 3.245 2.494 1.040; H 3.741 1.637 -0.151; O 0.614 -1.767 3.295; H 0.716 -0.998 3.918; H 0.827 -2.569 3.795; O -5.836 1.972 1.665; H -5.381 2.213 2.485; H -5.115 1.897 0.999"}], "run_times": ["a search by a learned potential (OrbMol-v2, with a cheap continuum), with single points by B3LYP-D4 in C-PCM water in PySCF, 4 runs (3 to 14 atoms): 18 to 159 s each on 8 vCPUs (AMD EPYC, Intel Xeon).", "relaxation of the likeliest forms by B3LYP-D4 in C-PCM water, in PySCF, 2 runs (14 to 18 atoms): 306 to 843 s each on 8 vCPUs (AMD EPYC).", "a search by a learned potential (OrbMol-v2, with a cheap continuum), with single points and forces by B3LYP-D4 in C-PCM water in PySCF, 2 runs (17 to 21 atoms): 169 to 1,196 s each on 8 vCPUs (AMD EPYC, Intel Xeon).", "relaxation of the likeliest forms by B3LYP-D4 in C-PCM water, in PySCF, 3 runs (3 to 10 atoms): 17 to 198 s each on 4 vCPUs (AMD EPYC).", "vibrations by B3LYP-D4 in C-PCM water, in PySCF, 3 runs (3 to 11 atoms): 5 to 345 s each on 4 vCPUs (AMD EPYC).", "def2-TZVPD single points in PySCF, in four functionals in SMD water, and in ωB97M-V also in C-PCM and a vacuum, 10 runs (3 to 18 atoms): 11 to 874 s each on 4 vCPUs (AMD EPYC, Intel Xeon).", "vibrations by B3LYP-D4 in C-PCM water, in PySCF, 4 runs (14 to 18 atoms): 214 to 470 s each on 16 vCPUs (AMD EPYC, Intel Xeon).", "a search of outer waters by a learned potential (OrbMol-v2, with a cheap continuum), 9 runs (46 to 54 atoms): 587 to 1,175 s each on 32 vCPUs (AMD EPYC, Intel Xeon).", "relaxation with outer waters by B3LYP-D4 in C-PCM water, in PySCF, 15 runs (46 to 54 atoms): 357 to 2,868 s each on 16 vCPUs (AMD EPYC, Intel Xeon).", "a search of outer waters by a learned potential (OrbMol-v2, with a cheap continuum), with a closed-shell stand-in for the centre, 6 runs (47 to 54 atoms): 618 to 1,355 s each on 32 vCPUs (AMD EPYC, Intel Xeon).", "def2-TZVPD single points in PySCF, in three functionals in SMD water, 7 runs (46 to 50 atoms): 569 to 1,819 s each on 16 vCPUs (AMD EPYC, Intel Xeon).", "vibrations with outer waters by B3LYP-D4 in C-PCM water, in PySCF, 12 runs (46 to 54 atoms): 1,382 to 3,093 s each on 32 vCPUs (AMD EPYC, Intel Xeon).", "def2-TZVPD single points in PySCF, in three functionals in SMD water, 2 runs (54 atoms): 1,095 to 1,332 s each on 32 vCPUs (AMD EPYC, Intel Xeon)."]}